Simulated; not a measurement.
{"formula": "LaZn11", "space_group": "I4_1/amd", "property": "electric field gradients and quadrupole couplings", "method": {"name": "r²SCAN", "program": "dft", "known_error": "In our tests on 74 crystals, 83 quadrupole couplings of various elements lay typically 10% from the measured ones, and within 25% four times in five, though small ones can be far off."}, "notes": ["The gradients are for atoms at rest. Vzz is the tensor's principal value of largest size. A coupling is the size of eQVzz/h, for the isotope's tabulated quadrupole moment Q (Stone, IAEA, INDC(NDS)-0833, 2021). A site's number counts its element's sites in the structure's order."], "caution": "Some of these results are doubtful; see the notes after them.", "structure": {"origin_choice": 2, "cell": {"a": 10.544, "c": 6.796}, "sites": [["La", "4a", 0, 0.75, 0.125], ["Zn", "4b", 0, 0.25, 0.375], ["Zn", "8d", 0, 0, 0.5], ["Zn", "32i", 0.1227, 0.0439, 0.1801]], "relaxed_in": "r²SCAN", "starting_structure": "a calculated one from the Materials Project"}, "values": {"sites": {"La": {"Vzz_1e21_V_per_m2": -0.92, "asymmetry": 0.0, "Vzz_axis": "along c (towards a neighbouring Zn)", "isotope": "139La", "quadrupole_coupling_size_MHz": 4.56, "highest_NQR_line_MHz": 0.978}, "Zn1": {"Vzz_1e21_V_per_m2": -1.48, "asymmetry": 0.0, "isotope": "67Zn", "quadrupole_coupling_size_MHz": 4.35, "highest_NQR_line_MHz": 1.31}, "Zn2": {"Vzz_1e21_V_per_m2": 3.09, "asymmetry": 0.5, "isotope": "67Zn", "quadrupole_coupling_size_MHz": 9.12, "highest_NQR_line_MHz": 2.62}, "Zn3": {"Vzz_1e21_V_per_m2": -1.97, "asymmetry": 0.9, "isotope": "67Zn", "quadrupole_coupling_size_MHz": 5.8, "highest_NQR_line_MHz": 1.56}}}, "ground_state": {"method": "r²SCAN", "program": "dft", "energy_above_hull_meV_per_atom": 0, "magnetic_order": "none"}, "notes_on_the_results": {"notes": ["At La, a coarser mesh of k-points changes the gradient by 5%.", "At Zn1, Zn2 and Zn3, a coarser mesh of k-points may change the gradient by up to a quarter, or by 0.04 × 10²¹ V/m² where it is small.", "Where the asymmetry is near 1, Vzz's sign and axis say little.", "The remaining notes are on the crystal's structure and ground state.", "Learned potentials relaxed some other structures of this formula and put them higher, and DFT didn't calculate them, so one may still be lower."]}, "run_times": {"this_property": ["r²SCAN single point with electric field gradients, 2 runs (24 atoms): 15 s (256 k-points) and 23 s (500 k-points) on 16 vCPUs (AMD EPYC)."]}}